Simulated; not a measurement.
{"formula": "Ba3Au2Zn4", "space_group": "C2/m", "property": "Mössbauer parameters", "of": {"nucleus": "197Au"}, "method": {"name": "r²SCAN", "program": "dft", "known_error": "Those of linear gold(I) were 11 to 38% too small, and those of square-planar gold(III) up to 1.9 mm/s off, most of all where the measured one is near zero."}, "notes": ["Spin–orbit coupling is left out, which can move the gradients at and beside Au. In our tests it moved some heavy elements' by next to nothing, and Bi's in Bi₂Se₃ by over half.", "The line was fitted to shifts from −1.47 to +2.45 mm/s, so one outside that range may be further off."], "values": {"sites": {"Au": {"isomer_shift_mm_per_s": null, "quadrupole_splitting_mm_per_s": 3.14, "Vzz_1e21_V_per_m2": 29.6, "asymmetry": 0.01, "Vzz_axis": "at 90° to its shortest bond (to Zn)"}}}, "structure": {"cell": {"a": 12.127, "b": 4.627, "c": 9.162, "beta": 101.49}, "sites": [["Ba", "2a", 0, 0, 0], ["Ba", "4i", 0.331, 0, 0.3358], ["Au", "4i", 0.3891, 0, 0.7237], ["Zn", "4i", 0.0522, 0, 0.3865], ["Zn", "4i", 0.2746, 0, 0.946]], "relaxed_in": "r²SCAN", "starting_structure": "a calculated one from the Alexandria database"}, "ground_state": {"method": "r²SCAN", "program": "dft", "energy_above_hull_meV_per_atom": 31, "magnetic_order": "none"}, "notes_on_the_results": {"notes": ["The parameters are for atoms at rest. Velocities are for the γ ray of 77.3 keV. The splitting has the sign of eQVzz, for the ground level's tabulated quadrupole moment Q of +547 mb (Stone, IAEA, INDC(NDS)-0833, 2021).", "At Au the isomer shift comes out as +5.87 mm/s.", "By Löwdin's projections in the DFT code, Au's d orbitals hold 9.74 electrons, and dxy + dx²−y² − (dxz + dyz)/2 − dz² is −0.01, with z along the axis of Vzz. These counts move charge from anions to cations, so they compare only between sites with like neighbours, and to about 0.03 electron. A positive imbalance makes Vzz more positive, but uneven p orbitals, which aren't counted, often outweigh it.", "The isomer shift is against a source in Pt, from the density at the nucleus by a straight line that is fitted to the measured shifts of 12 sites. It misses those by nearly a fifth of their range, so the shift isn't given as a value."]}, "run_times": {"this_property": ["r²SCAN single point with electric field gradients (9 atoms, 1,620 k-points): 50 s on 16 vCPUs (Intel Xeon).", "r²SCAN single point with electric field gradients on a coarser k-mesh as a check (9 atoms, 768 k-points): 50 s on 4 vCPUs (Intel Xeon).", "r²SCAN single point (9 atoms, 384 k-points): 18 s on 16 vCPUs (AMD EPYC).", "Together these used 21 vCPU-minutes."]}}